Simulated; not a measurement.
{"formula": "CaPd2Al2", "space_group": "I4/mmm", "property": "orbital make-up of the electronic states", "method": {"name": "r²SCAN, with Löwdin's projections of the states", "program": "our DFT code", "known_error": "In our tests on 61 crystals, our DFT code and VASP agreed within 0.05 eV on a centre and 1 point on a share nine times in ten, but another choice of orbitals often changes a share by 10 to 60% of itself, and typically moves a centre by 0.1 eV, or by 0.3 for an early metal's d and 0.7 for a metal's p."}, "notes": ["Our DFT code projects the states on free atoms' orbitals, made orthogonal by Löwdin's method, and our own script averages over energy, so counts and shares are approximate.", "A shell's centre is the mean energy of the middle 80% of its filled states, over all its element's atoms, and its marks are the means around their 10% and 90% points. Its count includes its share of the bonds, so a formally empty shell has one too.", "Energies are from the Fermi level, and states are counted down to −12 eV, or −17 for Al 3p. A shell may have gaps between its marks, so its centre is a mean and needn't be a level. Weight in a distant band can pull a mark far out, and the centre too.", "Densities of states are of both spins, and are converged to about 5%, except beside narrow peaks and in dips. Those at the Fermi level are averaged over about 0.1 eV, so beside a steep edge they take in its tail.", "The rest of the states lies in shells that aren't named, such as most elements' outer s, or in no orbital, as between the atoms. Most metals' empty p shells aren't projected on, so their neighbours' counts and shares take in part of that weight.", "The empty d shell of Ca is projected on for the shares, and not for the counts.", "The d shell of Ca is wide enough to take in part of the neighbours' states, so its weight at the Fermi level can be too high."], "caution": "The crystal's structure or ground state is in some doubt; see the notes after the results.", "structure": {"cell": {"a": 4.1, "c": 11.268}, "sites": [["Ca", "2a", 0, 0, 0], ["Pd", "4e", 0, 0, 0.3787], ["Al", "4d", 0, 0.5, 0.25]], "relaxed_in": "r²SCAN", "starting_structure": "a calculated one from the Alexandria database"}, "values": {"filled_shells": {"Pd 4d": {"electrons_per_atom": 9.4, "centre_eV": -3.76, "lower_mark_eV": -4.9, "upper_mark_eV": -2.5}, "Al 3p": {"electrons_per_atom": 2.2, "centre_eV": -3.39, "lower_mark_eV": -6.8, "upper_mark_eV": -0.5}}, "states_at_the_fermi_level_per_eV_per_atom": 0.42, "mean_states_per_eV_per_atom_in_ranges_from_the_fermi_level": {"−1.5 to 0 eV": 0.39, "−0.3 to 0 eV": 0.41, "0 to 0.3 eV": 0.45, "0 to 1.5 eV": 0.45}, "shares_at_the_fermi_level_percent": {"Al 3p": 42, "Ca 3d": 18, "Pd 4d": 18, "the rest": 22}, "states_at_the_fermi_level_per_eV_per_atom_of_its_element": {"Ca 3d": 0.38, "Pd 4d": 0.18, "Al 3p": 0.44}}, "ground_state": {"method": "r²SCAN", "program": "our DFT code", "energy_above_hull_meV_per_atom": 53, "magnetic_order": "none"}, "notes_on_the_results": {"notes": ["Within 1.5 eV of the Fermi level the density of states, per eV and atom and averaged over about 0.1 eV, is highest (0.49) at +0.40 eV. Within 1.5 eV of the Fermi level it is lowest (0.28) at the lower end of that range.", "The remaining notes are on the crystal's structure and ground state.", "Another structure of this formula, one from Alexandria in space group P4/nmm, lies 24 meV per atom below the crystal."]}, "run_times": {"this_property": ["Our DFT code, r²SCAN single point with density of states, 2 runs (5 atoms, 9×9×9 k-mesh, 17×17×17 k-mesh for the density of states): 51 to 52 s each on 4 vCPUs (Intel Xeon).", "Of these, the runs added for the analysis of the shells (methods run: r²SCAN) used 3.4 vCPU-minutes.", "Of these, the runs added for the analysis of the Fermi level (methods run: r²SCAN) used 3.5 vCPU-minutes.", "A calculation may also rest on runs that weren't added for it."]}}